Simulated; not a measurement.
{"formula": "Mg2Sn", "space_group": "Fm-3m", "property": "effective masses", "method": {"name": "r²SCAN without spin–orbit coupling or phonons, as the bare bands' conductivity masses, averaged over each edge's carriers at 300 K", "program": "The DFT code and BoltzTraP2 26.3.1", "known_error": "In our tests against HSE06 with spin–orbit coupling, r²SCAN's mean masses were 8% off for the electrons of 12 semiconductors and 13% off for the holes of nine, which were mostly too light."}, "notes": ["The distance to the next band is the least at one k-point, among the states within 0.1 eV of the edge.", "Spin–orbit coupling on its heavy atoms can change the masses markedly.", "Spin–orbit coupling splits a degenerate valence top, and in our tests on nine cubic crystals made the holes' density-of-states mass 1.8 times lighter.", "The remaining notes are on the crystal's structure and ground state.", "With spin–orbit coupling a gap in r²SCAN is usually too narrow, so it needn't be nearer the real one than the gap without."], "caution": "Some of these results are doubtful; see the notes after them.", "structure": {"cell": {"a": 6.761}, "sites": [["Mg", "8c", 0.25, 0.25, 0.25], ["Sn", "4a", 0, 0, 0]], "relaxed_in": "r²SCAN", "starting_structure": "a measured one from the Crystallography Open Database"}, "values": {"electron_mass_mₑ": 0.24, "electron_density_of_states_mass_mₑ": 0.62, "effective_density_of_conduction_states_at_300_K_per_cm3": 1.2e+19, "conduction_bottom_at": "X", "distance_to_the_next_conduction_band_eV": 0.2, "hole_mass_mₑ": 0.27, "hole_density_of_states_mass_mₑ": 1.3, "effective_density_of_valence_states_at_300_K_per_cm3": 3.7e+19, "valence_top_at": "Γ", "distance_to_the_next_valence_band_eV": 0.0}, "measured": ["Measured: electron mass 0.37 m_e (antifluorite, density-of-states).", "Measured: hole mass 1.3 m_e (antifluorite).", "Measured: hole mass 1.3 m_e (density-of-states mass).", "Measured: hole mass 1.28 m_e."], "ground_state": {"method": "r²SCAN", "program": "dft", "energy_above_hull_meV_per_atom": 0, "magnetic_order": "none"}, "notes_on_the_results": {"notes": ["Three bands meet at the valence top.", "With spin–orbit coupling HSE06 leaves little or no gap, so the real crystal may be a semimetal without these band edges.", "The remaining notes are on the crystal's structure and ground state.", "In r²SCAN, a gap as narrow as this crystal's is often half the real one, or less."]}, "run_times": {"this_property": ["r²SCAN single point with band energies, 6 runs (3 atoms, 7×7×7 k-mesh): from 3 s (bands at 35 k-points) to 7 s (bands at 320 k-points) on 4 vCPUs (Intel Xeon), summing to 27 s.", "BoltzTraP2, band interpolation and Boltzmann transport (3 atoms, 5 bands, 639 irreducible k-points): 40 s on 4 vCPUs (AMD EPYC).", "Together these used 4.5 vCPU-minutes."]}}